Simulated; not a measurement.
{"formula": "CrMnAs2", "space_group": "P-3m1", "property": "Bader charges", "method": {"name": "r²SCAN, with Bader's analysis of the density", "program": "our DFT code", "known_error": "In our tests on over 100 crystals, our DFT code's and VASP's mean charges of an element differed by 0.01 e in the median, and by about 0.3 e at most, in perchlorates, where our DFT code's match a calculation with all the electrons."}, "notes": ["A Bader charge is not an oxidation state: in a salt it's usually smaller, and in an alloy it also counts how the atoms share the space.", "Our own script averages the atoms' charges, and gives any maximum of the density on a bond between two like atoms of a non-metal or metalloid to those atoms.", "Electrons between the atoms, as in an electride, count as an atom's unless the density has a maximum there.", "The remaining notes are on the crystal's structure and ground state.", "r²SCAN puts the magnetic metals Cr, Fe and Co too low in energy beside many of their compounds, so one that has been made can seem unstable, most of all where that element is among its competing phases.", "r²SCAN can give a metal moments that are too large, or that the real one lacks, and can choose the wrong order."], "structure": {"cell": {"a": 3.689, "c": 5.905}, "sites": [["Cr", "1a", 0, 0, 0], ["Mn", "1b", 0, 0, 0.5], ["As", "2d", "1/3", "2/3", 0.2465]], "relaxed_in": "r²SCAN", "starting_structure": "a calculated one from the Open Quantum Materials Database"}, "values": {"mean_charges_e": {"Cr": 0.98, "Mn": 0.95, "As": -0.96}, "mean_basin_volumes_Å3": {"Cr": 11.4, "Mn": 11.6, "As": 23.3}}, "ground_state": {"method": "r²SCAN", "program": "our DFT code", "energy_above_hull_meV_per_atom": 8, "magnetic_order": "ferromagnetic"}, "notes_on_the_results": {"notes": ["The remaining notes are on the crystal's structure and ground state.", "The crystal's relaxation began in space group P2_1/m with 8 atoms in the primitive cell, and ended within 0.03 Å of the higher symmetry of space group P-3m1.", "The crystal lies 8 meV per atom above another structure of this formula, one from OQMD in space group Pnnm."]}, "run_times": {"this_property": ["Our DFT code, r²SCAN single point with Bader charges (8 atoms, 660 k-points, spin-polarised): 60 s on 16 vCPUs (AMD EPYC)."]}}